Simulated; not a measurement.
{"formula": "Lu3Ga5O12", "space_group": "Ia-3d", "property": "point defect", "of": {"defect": "Ga on Lu's site"}, "method": {"name": "r²SCAN supercell at one k-point, searched from several starting structures in PBEsol, relaxed in VASP, given its energies by single points in our DFT code, corrected for its size, and set against HSE06's band edges", "program": "VASP 6.6.1 for the supercells' structures, with our DFT code for their energies, our DFT code for the band edges and the permittivity, and pydefect 0.10.1 for the correction", "known_error": "This sort of defect wasn't checked systematically, but donors' levels deeper than 0.1 eV were 0.4 eV from measured ones on average, and anion vacancies' 0.6 eV, and localised holes were up to 0.8 eV too deep; formation energies were 0.5 eV off for Schottky and Frenkel pairs, nearly all in halides, and a like calculation of neutral oxygen vacancies was 0.8 eV off. All those tests but the oxygen vacancies' had VASP's energies for the supercells, and not our DFT code's. The cells weren't relaxed again in our DFT code, which would usually change the energies only slightly. A capture's relaxation and emission peak are more sensitive to that."}, "notes": ["O₂ is taken as no richer than at 1000 K and 1 bar, and all else is at 0 K.", "An electron that might trap itself beside it wasn't sought. Only the nearest neighbours are listed, so longer bonds may be left out. HSE06 often makes so wide a gap too narrow, by a few tenths of an eV or, in the widest, by over 2 eV, so levels may lie further from one edge or both than is given, and one just inside the true gap may be missed. The edges' error also passes into the formation energies of charged states, and of those with a shallow or localised carrier.", "The remaining notes are on the crystal's structure and ground state.", "The gap in r²SCAN is typically 20 to 30% too narrow, by our tests."], "structure": {"cell": {"a": 12.172}, "sites": [["Lu", "24c", 0.125, 0, 0.25], ["Ga", "16a", 0, 0, 0], ["Ga", "24d", 0.375, 0, 0.25], ["O", "96h", 0.0266, 0.0569, 0.6505]], "relaxed_in": "r²SCAN", "starting_structure": "a calculated one from the Materials Project"}, "values": {"host_band_gap_eV": 5.2, "stable_charges": [1, 0, -2], "further_charges_may_be_stable": true, "transition_levels": [{"charges": "+1/0", "above_valence_band_eV": 0.99, "below_conduction_band_eV": 4.21, "kind": "hole localised at the defect"}, {"charges": "0/-2", "above_valence_band_eV": 4.61, "below_conduction_band_eV": 0.59}], "formation_energy_with_fermi_level_at_valence_band_top_eV": {"+2": null, "+1": 0.75, "0": 1.74, "-1": 6.5, "-2": 10.97}, "formation_energy_with_fermi_level_in_mid_gap_eV": 1.74, "growth_for_these_energies": {"favours_the_defect": "most", "chemical_potentials_from_elements_at_0_K_eV": {"Ga": -0.18, "Lu": -4.86}, "in_equilibrium_with": ["solid Ga₂O₃ from the Materials Project"]}, "opposite_growth": {"chemical_potentials_from_elements_at_0_K_eV": {"Ga": 0.0, "Lu": -4.28}, "in_equilibrium_with": ["solid Lu₂O₃ from the Materials Project"], "adds_to_formation_energy_eV": 0.4}, "unpaired_electrons": {"+1": 1, "0": 0, "-2": 0}, "capture_of_a_carrier": {"charge_before": 1, "captures": "electron", "zero_phonon_line_eV": 4.21, "relaxation_energy_eV": 1.15, "mean_phonon_energy_meV": 53, "huang_rhys_factor": 21.8, "classical_barrier_to_nonradiative_capture_eV": 2.04, "emission_peak_if_radiative_eV": 3.06, "emission_width_at_300_K_eV": 0.66}}, "ground_state": {"method": "r²SCAN", "program": "our DFT code", "energy_above_hull_meV_per_atom": 0, "magnetic_order": "none"}, "notes_on_the_results": {"notes": ["Charges from +4 to −2 were calculated, in a supercell of 80 atoms whose images lie 10.5 Å apart. There, at one mean-value k-point, away from Γ, VASP relaxed 25 defect structures with PBEsol, and then, with r²SCAN, the best at each charge that the defect held. A relaxation stops, often at its first step in the second functional, once it is predicted to gain under 4 meV more in the first or 8 meV in the second, and that gain is counted. One that runs out of steps may have up to 50 meV left. The size correction (after Kumagai and Oba) uses a static permittivity of 13.2.", "Aligned by the mean electrostatic potential, HSE06's valence-band top lies 0.84 eV below r²SCAN's, and its conduction-band bottom 0.33 eV above r²SCAN's, whose gap is 4.04 eV with the supercell's settings. Unless it is said below, a deep level stays put while those edges move, so its depth changes by that edge's shift.", "The formation energies and levels are from single points in our DFT code with r²SCAN, at the same k-point, on the structures that VASP relaxed: the perfect cell's and the defect's at charges of +3, +2, +1, 0, −1 and −2, and also as the trapped hole distorts it. The elements' energies are our DFT code's too, as the chemical potentials are. The structures, the spins, the orbitals that decide which states count and the relaxation that follows a capture are VASP's. So are r²SCAN's own gap and band edges above, and the energy by which the perfect crystal traps a carrier, which therefore compares only roughly with the energies here.", "At the level (+1/0) the hole is localised on a single O (one with 2 Ga and 1 Lu neighbours). Its energy is taken from the orbital that it empties, in the distorted cell with that orbital filled, since r²SCAN would spread it out, and moves with the valence-band top from r²SCAN to HSE06. The level (0/−2) takes more than one electron at once (negative U), and there the charge −1 lies 0.15 eV higher.", "At a charge of 0, it has 6 O at 2.05 to 2.25 Å, where Lu had 8 O at 2.31 to 2.39 Å (of which 2 O are now 2.90 Å away), and lies 0.4 Å off the site. At a charge of −2, it has 8 O at 2.56 Å and 2 Ga at 2.99 Å, where Lu had 8 O at 2.31 to 2.39 Å and 2 Ga at 3.04 Å. At a charge of +1 the defect has the localised hole. 70% of its orbital is on one O, with 10% on another O nearby. The first O's 2 bonds to Ga, of 1.80 to 1.91 Å, lengthen by 0.06 Å, and its bond to Lu, of 2.22 Å, lengthens by 0.13 Å. The O moves 0.20 Å relative to those neighbours.", "At a charge of +2 it or the atoms near it can rearrange, but the best such structure that was found didn't come out stable: it has 5 O at 1.90 to 2.02 Å, where Lu had 8 O at 2.31 to 2.39 Å (of which 3 O are now 2.70 to 3.25 Å away), and lies 0.7 Å off the site, and one O atom has moved 1.5 Å towards the defect's site, and two O have formed a bond of 1.56 Å.", "At a charge of +1 the defect can capture an electron from the conduction-band bottom, which frees 4.21 eV. The atoms then move, by 2.8 amu^½ Å in mass-weighted distance, and give 1.15 eV to phonons, so the emission peaks at 3.06 eV. Of that relaxation, 0.36 eV is the correction for the cell's size, mostly for the ions' polarisation beyond it. The motion and its forces are only those within the cell. By the forces that set off that motion, the phonons' mean energy is 53 meV, and so the Huang–Rhys factor is 22. That makes the band 0.58 eV wide at half its height in the cold, and 0.66 eV at 300 K. The two states' parabolas cross 2.0 eV up, which is the classical barrier to capture without light. Any error in HSE06's gap passes into these energies. Stiff modes rule the phonons' mean energy, so the Huang–Rhys factor is a lower bound. In our tests in GaN, this method's emission peaks were 0.15 to 0.9 eV too low.", "A state at a charge of +3 isn't counted, since this method can't put a further, loosely held hole on the same footing as the trapped first one.", "By this method a hole also traps itself in the perfect crystal, by 0.48 eV, so no more than the rest of its depth binds it to the defect.", "With two or more holes, this defect may have a lower structure than the search found, since the atoms around it can then bond or move in more ways than were tried. So the values that this is likeliest to change aren't given, and the others are for the structures that were found."]}, "run_times": {"this_property": ["Our DFT code, r²SCAN single point (80 atoms, 3×3×3 k-mesh): 17 s on 16 vCPUs (AMD EPYC).", "Our DFT code, r²SCAN single point, 8 runs (80 atoms, 1 k-point): from 52 s to 3.2 min (spin-polarised, charged cell) on 4 vCPUs (Intel Xeon), summing to 11 min.", "Our DFT code, HSE06 single point (80 atoms, 2×2×2 k-mesh): 3.9 min on 32 vCPUs (AMD EPYC).", "Our DFT code, r²SCAN single point with band energies (80 atoms, 3×3×3 k-mesh, bands at 4 k-points): 20 s on 16 vCPUs (AMD EPYC).", "Our DFT code, r²SCAN DFPT Γ-point phonons, permittivity and Born charges with their ground state (80 atoms, 3×3×3 k-mesh, further k-points of its own for the field's response): 8.7 min on 16 vCPUs (AMD EPYC).", "pydefect, finite-size charge corrections, 39 runs: 1 to 4 s each on 4 vCPUs, summing to 88 s.", "Our DFT code, r²SCAN single point with band energies, 2 runs (80 atoms, 3×3×3 k-mesh, bands at 11 k-points): 94 s to 2.9 min each on 4 vCPUs (Intel Xeon).", "Its runs, timed or not, include those on the perfect crystal, and any on an element, but not those behind its hull of competing phases."]}}